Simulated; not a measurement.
{"formula": "Pa2Ir6B", "space_group": "Fm-3m", "property": "electric field gradients and quadrupole couplings", "method": {"name": "r²SCAN", "program": "dft", "known_error": "These runs use's own PAW data, which differ from the ground state's."}, "notes": ["The gradients are for atoms at rest. Vzz is the tensor's principal value of largest size. A coupling is the size of eQVzz/h, for the isotope's tabulated quadrupole moment Q (Stone, IAEA, INDC(NDS)-0833, 2021).", "Spin–orbit coupling is left out, which can move the gradients at and beside Pa and Ir. In our tests it moved some heavy elements' by next to nothing, and Bi's in Bi₂Se₃ by over half.", "The remaining notes are on the crystal's structure and ground state.", "Few compounds of Pa have been made, so a missing competing phase is likelier than usual.", "DFT can miss strong correlation in the 5f bands of protactinium, so the real states at the Fermi level may be quite different."], "structure": {"cell": {"a": 8.285}, "sites": [["Pa", "8c", 0.25, 0.25, 0.25], ["Ir", "24e", 0.2567, 0, 0], ["B", "4a", 0, 0, 0]], "relaxed_in": "r²SCAN", "starting_structure": "a calculated one, made by putting other elements into a structure from the Materials Project or the Crystallography Open Database and relaxing it with the learned potential PET-OMat"}, "values": {"sites": {"Pa": {"Vzz_1e21_V_per_m2": 0.0}, "Ir": {"Vzz_1e21_V_per_m2": -11.9, "asymmetry": 0.0, "Vzz_axis": "along ⟨100⟩ (towards a neighbouring B)", "isotope": "191Ir", "quadrupole_coupling_size_MHz": 234, "highest_NQR_line_MHz": 117}, "B": {"Vzz_1e21_V_per_m2": 0.0}}}, "ground_state": {"method": "r²SCAN", "program": "dft", "energy_above_hull_meV_per_atom": 0, "magnetic_order": "none"}, "notes_on_the_results": {"notes": ["Among the atoms of Ir, Vzz lies along 3 different directions.", "By Löwdin's projections in the DFT code, Ir's d orbitals hold 7.88 electrons, and dxy + dx²−y² − (dxz + dyz)/2 − dz² is +0.14, with z along the axis of Vzz. These counts move charge from anions to cations, so they compare only between sites with like neighbours, and to about 0.03 electron. A positive imbalance makes Vzz more positive, but uneven p orbitals, which aren't counted, often outweigh it.", "The gradient at Ir is less sure than the known error says."]}, "run_times": {"this_property": ["r²SCAN single point with electric field gradients (9 atoms, 14×14×14 k-mesh): 49 s on 4 vCPUs (Intel Xeon).", "r²SCAN single point with electric field gradients on a coarser k-mesh as a check (9 atoms, 11×11×11 k-mesh): 13 s on 4 vCPUs (Intel Xeon).", "r²SCAN single point (9 atoms, 9×9×9 k-mesh): 28 s on 4 vCPUs (Intel Xeon).", "Together these used 6.0 vCPU-minutes."]}}